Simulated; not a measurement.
{"material": "amorphous Sr₀.₈In₀.₂O₁.₁ on 4H-SiC", "family": "amorphous insulators on GaN and silicon carbide", "design": {"channel": "4H-SiC", "host": "Sr", "guest": "In", "share": 0.2, "nitrogen": 0}, "what": "one cell of amorphous Sr₀.₈In₀.₂O₁.₁", "formula": "In10Sr40O55", "method": "Quenched from the melt with the learned potential PET-MAD, which also gave the vibrations, and relaxed with its cell in r²SCAN (our DFT code). The gap with vibrations is from one snapshot, so its difference from the gap at rest is noisy. A gap is at Γ. It passes over one filled level for every 20 anions, and up to as many empty ones that are spread over fewer than ten atoms. Our DFT code is version 0.2.0, and VASP is version 6.6.1, in our patched build r10. PET-MAD gives forces in two ways, as the gradient of its energy and by a quicker direct prediction, which needn't agree with it. This cell was quenched with the gradient, and the glasses in the method's own check against measurements with the direct forces. The optical permittivity is from r²SCAN in VASP.", "check_against_measurements": {"summary": "Barriers for holes were compared with 18 photoemission values from three groups, mostly of simple oxides on GaN. A change of insulator within one group's values was 0.63 eV off, against 1.03 eV for predicting no change, but among the metal oxides alone it was hardly better than predicting no change. Barriers for electrons failed the same check (1.6 eV off, no better than no change), and oxynitrides, the interface's own dipole and the other properties are unchecked.", "properties": {"barrier for holes": {"bar": "missed, with an error in a change of 0.63 eV, where 0.5 was allowed and predicting no change gives 1.03", "least_change_taken_as_resolved": "0.65 eV"}}, "failed": {"barrier for electrons": "an error in a change of 1.63 eV, against a bar of 0.50 and 1.60 for predicting no change"}}, "known_limit": "Against 12 measured cases on GaN and SiC, ten of this method's conduction edges were within about 0.8 eV, as often high as low. MgO's was about 3 eV too low, and that of an oxide of Al and Ti 1.5 eV too high. So a change in the barrier for electrons between insulators was no better than predicting none.", "caveats": ["By our own rule, a cell is partly crystallised if its cations' strongest Bragg peak is over half a perfect crystal's. Glassy ones have 0.15 to 0.4 of it, and some lie between.", "The hybrid's gaps of these glasses can miss those of real films by about 2 eV either way. Silica's is 9.9 eV against a measured 8.9 (Afanas'ev and Stesmans, 2000), and MgO's barriers on GaN are 2.3 eV for holes and 0.1 for electrons, against a measured 1.2 and 2.8 (Supardan and colleagues, 2019)."], "quench_ps": 13.8, "partly_crystallised": false, "density_g_cm3": 4.668, "optical_permittivity_zz": 3.449, "gap_ev": {"r2scan": 2.382, "hse06": 3.344, "dielectric_dependent_pbe0": 4.414, "dielectric_dependent_pbe0_with_vibrations": 4.109}, "cations": {"In": {"anions_around": 4.3, "median_bond_angstrom": 2.094}, "Sr": {"anions_around": 5.225, "median_bond_angstrom": 2.516}}, "largest_force_left_ev_angstrom": 0.056, "structure_from_learned_potential": {"lattice_angstrom": [[12.565, 0.0, 0.0], [0.0, 12.565, 0.0], [0.0, 0.0, 12.565]], "sites_fractional": [["O", 0.5185, 0.1454, 0.1834], ["O", 0.7851, 0.1571, 0.2553], ["O", 0.1482, 0.394, 0.6753], ["Sr", 0.0766, 0.4569, 0.2957], ["O", 0.3061, 0.5907, 0.1764], ["O", 0.1681, 0.5719, 0.9382], ["Sr", 0.9338, 0.9371, 0.9237], ["Sr", 0.1728, 0.8981, 0.4231], ["Sr", 0.8194, 0.5167, 0.2194], ["O", 0.4441, 0.6973, 0.9488], ["Sr", 0.4074, 0.0966, 0.4899], ["O", 0.9161, 0.5306, 0.8222], ["O", 0.5537, 0.026, 0.6705], ["Sr", 0.7811, 0.5156, 0.5038], ["Sr", 0.8844, 0.0052, 0.2145], ["O", 0.6258, 0.2393, 0.7117], ["In", 0.4909, 0.1469, 0.7685], ["Sr", 0.3765, 0.23, 0.0752], ["O", 0.5972, 0.9101, 0.1412], ["O", 0.6474, 0.4916, 0.6522], ["In", 0.6678, 0.1233, 0.5961], ["Sr", 0.7531, 0.6518, 0.7539], ["Sr", 0.1397, 0.9237, 0.1341], ["Sr", 0.4465, 0.8679, 0.6865], ["O", 0.3992, 0.4837, 0.67], ["O", 0.3124, 0.8372, 0.0753], ["Sr", 0.4075, 0.9788, 0.178], ["O", 0.1511, 0.7512, 0.2812], ["O", 0.5885, 0.742, 0.6754], ["O", 0.7648, 0.0535, 0.929], ["In", 0.4085, 0.8496, 0.4233], ["O", 0.0803, 0.6189, 0.6577], ["O", 0.8315, 0.6856, 0.5902], ["O", 0.3602, 0.1902, 0.6754], ["Sr", 0.2884, 0.4616, 0.037], ["O", 0.4561, 0.1577, 0.9217], ["In", 0.5863, 0.5016, 0.0327], ["O", 0.3229, 0.9337, 0.5572], ["O", 0.8037, 0.0413, 0.6298], ["In", 0.2807, 0.657, 0.3306], ["O", 0.5673, 0.6447, 0.1274], ["O", 0.5581, 0.909, 0.4364], ["O", 0.2775, 0.8514, 0.7968], ["Sr", 0.9433, 0.1596, 0.7286], ["Sr", 0.1316, 0.7162, 0.8317], ["In", 0.9837, 0.6757, 0.5387], ["In", 0.3303, 0.3696, 0.3466], ["O", 0.8952, 0.3662, 0.6192], ["Sr", 0.8675, 0.2576, 0.4052], ["O", 0.265, 0.3391, 0.2008], ["Sr", 0.5226, 0.353, 0.5843], ["O", 0.0601, 0.0418, 0.8205], ["Sr", 0.1996, 0.014, 0.6944], ["Sr", 0.6231, 0.2861, 0.2845], ["O", 0.0659, 0.0977, 0.5789], ["O", 0.5248, 0.9146, 0.8863], ["Sr", 0.135, 0.2645, 0.5311], ["Sr", 0.6612, 0.7775, 0.2607], ["O", 0.6014, 0.1773, 0.4593], ["O", 0.2885, 0.231, 0.4238], ["Sr", 0.1268, 0.6568, 0.1034], ["Sr", 0.7059, 0.811, 0.516], ["Sr", 0.7635, 0.3818, 0.7781], ["In", 0.003, 0.4682, 0.6959], ["O", 0.7656, 0.3986, 0.3589], ["O", 0.6782, 0.563, 0.9121], ["O", 0.205, 0.3132, 0.9468], ["O", 0.9877, 0.0608, 0.0652], ["Sr", 0.6316, 0.7762, 0.9923], ["O", 0.2374, 0.5039, 0.3959], ["In", 0.4113, 0.7058, 0.1178], ["Sr", 0.5002, 0.5655, 0.8111], ["O", 0.0487, 0.9887, 0.3054], ["Sr", 0.639, 0.0345, 0.3121], ["O", 0.6496, 0.647, 0.4146], ["O", 0.0155, 0.826, 0.4953], ["O", 0.9558, 0.588, 0.3976], ["Sr", 0.9347, 0.9902, 0.4875], ["Sr", 0.882, 0.662, 0.9905], ["O", 0.0448, 0.288, 0.3622], ["O", 0.4282, 0.743, 0.2851], ["Sr", 0.2994, 0.3447, 0.7837], ["O", 0.3417, 0.7031, 0.4852], ["Sr", 0.0353, 0.4232, 0.9497], ["O", 0.6485, 0.4305, 0.1617], ["O", 0.9915, 0.5115, 0.1218], ["O", 0.8187, 0.707, 0.1678], ["O", 0.3291, 0.9761, 0.3418], ["O", 0.9123, 0.2831, 0.8826], ["Sr", 0.8477, 0.189, 0.0283], ["Sr", 0.1327, 0.1408, 0.9661], ["Sr", 0.9481, 0.7627, 0.3083], ["Sr", 0.5448, 0.5491, 0.2929], ["O", 0.4811, 0.4075, 0.3977], ["In", 0.377, 0.8488, 0.9235], ["Sr", 0.5941, 0.0585, 0.0169], ["O", 0.7976, 0.8981, 0.3579], ["O", 0.0397, 0.7893, 0.9976], ["Sr", 0.6994, 0.9434, 0.7866], ["Sr", 0.2457, 0.5497, 0.5833], ["Sr", 0.521, 0.6131, 0.5548], ["O", 0.2497, 0.0827, 0.1116], ["Sr", 0.1705, 0.1604, 0.2776], ["O", 0.457, 0.4371, 0.9538], ["O", 0.792, 0.7975, 0.8785]]}, "structure_after_r2scan": {"lattice_angstrom": [[12.43, -0.175, -0.186], [-0.175, 12.634, -0.519], [-0.186, -0.519, 12.558]], "sites_fractional": [["O", 0.5162, 0.137, 0.1928], ["O", 0.7817, 0.1461, 0.2602], ["O", 0.1534, 0.414, 0.6657], ["Sr", 0.0576, 0.4687, 0.3036], ["O", 0.316, 0.5812, 0.1794], ["O", 0.1784, 0.5587, 0.9425], ["Sr", 0.9295, 0.9266, 0.9287], ["Sr", 0.1746, 0.9027, 0.4047], ["Sr", 0.8, 0.5203, 0.2072], ["O", 0.4508, 0.6926, 0.9528], ["Sr", 0.3952, 0.1081, 0.4998], ["O", 0.9322, 0.5383, 0.8191], ["O", 0.5476, 0.035, 0.6926], ["Sr", 0.784, 0.5282, 0.4942], ["Sr", 0.8652, 0.9911, 0.1966], ["O", 0.649, 0.2453, 0.7098], ["In", 0.5089, 0.1795, 0.7795], ["Sr", 0.3878, 0.2181, 0.0832], ["O", 0.6, 0.9079, 0.1543], ["O", 0.654, 0.5046, 0.6518], ["In", 0.6578, 0.1093, 0.5979], ["Sr", 0.7595, 0.6546, 0.7508], ["Sr", 0.1345, 0.9242, 0.1234], ["Sr", 0.4356, 0.8754, 0.69], ["O", 0.4048, 0.5004, 0.6612], ["O", 0.3027, 0.8184, 0.0747], ["Sr", 0.4062, 0.9707, 0.1783], ["O", 0.1515, 0.7364, 0.2921], ["O", 0.5981, 0.7616, 0.6808], ["O", 0.7717, 0.0401, 0.9522], ["In", 0.4147, 0.8566, 0.4293], ["O", 0.0811, 0.633, 0.6514], ["O", 0.8377, 0.703, 0.5966], ["O", 0.3988, 0.2349, 0.6725], ["Sr", 0.2931, 0.4445, 0.037], ["O", 0.4915, 0.1709, 0.9342], ["In", 0.5846, 0.4912, 0.0226], ["O", 0.3158, 0.9406, 0.5591], ["O", 0.7908, 0.0194, 0.6207], ["In", 0.2871, 0.6547, 0.3342], ["O", 0.5679, 0.6334, 0.1281], ["O", 0.5661, 0.9183, 0.455], ["O", 0.27, 0.8316, 0.7956], ["Sr", 0.9303, 0.1407, 0.7338], ["Sr", 0.1265, 0.698, 0.8416], ["In", 0.9882, 0.7027, 0.5397], ["In", 0.3235, 0.3652, 0.3506], ["O", 0.8933, 0.3839, 0.598], ["Sr", 0.865, 0.2665, 0.4095], ["O", 0.2685, 0.3286, 0.1956], ["Sr", 0.5284, 0.355, 0.5836], ["O", 0.042, 0.0198, 0.8164], ["Sr", 0.1504, 0.9575, 0.6724], ["Sr", 0.6218, 0.2854, 0.2867], ["O", 0.0536, 0.1074, 0.5865], ["O", 0.5186, 0.9078, 0.9012], ["Sr", 0.1268, 0.2671, 0.5308], ["Sr", 0.6533, 0.7735, 0.2723], ["O", 0.6002, 0.1797, 0.4671], ["O", 0.2756, 0.2291, 0.4183], ["Sr", 0.1363, 0.6535, 0.1059], ["Sr", 0.7154, 0.8281, 0.5287], ["Sr", 0.7737, 0.3903, 0.775], ["In", 0.0068, 0.4833, 0.68], ["O", 0.7803, 0.4038, 0.3422], ["O", 0.6923, 0.5492, 0.9166], ["O", 0.1992, 0.3037, 0.9304], ["O", 0.0009, 0.0688, 0.0735], ["Sr", 0.6387, 0.772, 0.0094], ["O", 0.2376, 0.5061, 0.3925], ["In", 0.4126, 0.6989, 0.1178], ["Sr", 0.5126, 0.5712, 0.8067], ["O", 0.0346, 0.9654, 0.2926], ["Sr", 0.6343, 0.0344, 0.3219], ["O", 0.6488, 0.6406, 0.4073], ["O", 0.0384, 0.8554, 0.5272], ["O", 0.9506, 0.6077, 0.3983], ["Sr", 0.9311, 0.9972, 0.474], ["Sr", 0.8786, 0.652, 0.992], ["O", 0.0413, 0.2932, 0.3575], ["O", 0.4328, 0.7469, 0.2863], ["Sr", 0.3026, 0.3691, 0.7792], ["O", 0.3582, 0.7087, 0.4884], ["Sr", 0.0363, 0.4178, 0.9397], ["O", 0.6253, 0.4159, 0.1539], ["O", 0.984, 0.5165, 0.1203], ["O", 0.8073, 0.712, 0.1621], ["O", 0.3399, 0.9737, 0.3449], ["O", 0.9029, 0.2787, 0.8807], ["Sr", 0.858, 0.192, 0.0345], ["Sr", 0.142, 0.1287, 0.9534], ["Sr", 0.9443, 0.7654, 0.296], ["Sr", 0.5242, 0.5422, 0.2846], ["O", 0.4821, 0.4026, 0.395], ["In", 0.373, 0.8314, 0.9252], ["Sr", 0.5987, 0.0526, 0.0301], ["O", 0.7986, 0.894, 0.3576], ["O", 0.0371, 0.7821, 0.0058], ["Sr", 0.6825, 0.9302, 0.7967], ["Sr", 0.2505, 0.5653, 0.5819], ["Sr", 0.5288, 0.6197, 0.5541], ["O", 0.2577, 0.0734, 0.1006], ["Sr", 0.1541, 0.1724, 0.2545], ["O", 0.4519, 0.4396, 0.928], ["O", 0.7867, 0.7926, 0.8899]]}, "run_times": ["r²SCAN and HSE06 on the channel's crystal in our DFT code (8 atoms): 8 s on 16 vCPUs (Intel Xeon).", "melt and quench of the insulator on the channel with PET-MAD, 10 runs (285 atoms): 928 to 1,990 s each on 16 vCPUs (AMD EPYC).", "r²SCAN relaxation of the stack in our DFT code, 10 runs (381 atoms): 264 to 814 s each on 16 vCPUs (AMD EPYC, Intel Xeon).", "melt, quench and vibrations of the glass with PET-MAD, on its energy's gradient, 6 runs (105 atoms): 3,597 to 3,762 s each on 4 vCPUs (AMD EPYC).", "r²SCAN relaxation of the glass in our DFT code, 6 runs (105 atoms): 174 to 749 s each on 16 vCPUs (AMD EPYC, Intel Xeon).", "levels of the glass in our DFT code, once with HSE06 and twice with dielectric-dependent PBE0, 6 runs (105 atoms): 335 to 688 s each on 16 vCPUs (AMD EPYC, Intel Xeon)."]}